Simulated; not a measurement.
{"formula": "Mo3Si", "space_group": "Pm-3n", "property": "a calculation that gave no result", "of": {"calculation": "a search for hops in a learned potential", "settings": {"ion": "Mo", "by": "interstitial"}}, "method": {"name": "a search for hops in a learned potential, for the crystal as relaxed in r²SCAN", "program": "UPET 0.3.1, and the DFT code"}, "structure": {"cell": {"a": 4.885}, "sites": [["Mo", "6c", 0.25, 0, 0.5], ["Si", "2a", 0, 0, 0]], "relaxed_in": "r²SCAN", "starting_structure": "a measured one from the Crystallography Open Database"}, "ground_state": {"method": "r²SCAN", "program": "dft", "energy_above_hull_meV_per_atom": 0, "magnetic_order": "none"}, "notes_on_the_results": {"notes": ["No barrier is given for interstitial Mo, since the search in the learned potential failed to reach the saddle of a hop that may decide the barrier, and a second search, in PET-OMat, gave no sound path either. So DFT had no sound path to calculate. The search ran in the learned potential PET-MAD, in a supercell of 64 atoms that repeats every 9.8 Å, with the crystal's lattice held. The interstitial and its saddles were then relaxed again in a cell of 256 atoms (16.9 Å), whose energies are given. The interstitial is at (0.21, 0.21, 0.21), with 2 Si at 2.29 to 2.54 Å and 3 Mo at 2.33 Å. Energies are counted from the interstitial's lowest form. The lowest hop is one of 2.07 Å along ⟨100⟩, with its saddle at 1.09 eV (1.33 in the smaller cell). Of 4 candidate hops, 2 were followed to a saddle, and 1 of those proved to be several hops in a row. As the potential relaxes them, without DFT, the hops that it followed to a saddle cross the crystal in all three directions at 1.09 eV, which fails a check and may be far off. That figure doesn't count as a value. As the potential relaxes it, a form of the interstitial has equivalent places 0.6 Å apart, which the search counts as one. No saddle was sought for the step between them, so if the path needs that step, the barrier may be higher. Halfway along, and roughly relaxed by the potential in the smaller cell, one hop whose saddle wasn't reached lies at 0.37 eV. The search broke down there, so that is no result. Its band had its highest image at 0.36 eV when given up, which is no result either. The search was then repeated with PET-OMat as the potential. As the potential relaxes them, without DFT, the hops that it followed to a saddle cross the crystal in all three directions at 0.49 eV, which is at best an upper limit. That figure doesn't count as a value. Halfway along, and roughly relaxed by the potential in the smaller cell, one hop whose saddle wasn't reached lies at −0.66 eV (under the lowest form that was found). The search broke down there, so that is no result. Its band had its highest image at 44.52 eV when given up, which is no result either. Every barrier, place, length and energy here, but the perfect crystal's, comes from structures that the learned potential relaxed and DFT didn't. Fixed settings of the search for hops, unless a run says otherwise: BFGS relaxes the defect's forms to 0.015 eV/Å or for 150 steps, whichever comes first. A band starts with 5 to 9 images between its ends, and has springs of 1 eV/Å² and the improved tangent. FIRE moves it to 0.3 eV/Å or for 25 steps, and then, with its top image climbing and looser limits for the others, to 0.04 eV/Å or for 80 steps. A band that passes a resting place is split there. A top image that hasn't settled is then moved on its own, by BFGS. A hop is given up if its ends relax to other places, if over 0.12 eV/Å is left on its top image, or if an atom jumps over 2.2 Å between images. In a larger cell BFGS relaxes each form and saddle to 0.01 eV/Å or for 110 steps, with a saddle kept from moving along its band. Any band still running 120 minutes into the search is stopped, and so is any relaxation at 180 minutes. Within one search, any second potential only recalculates the energies, with no atom moved, and its figures aren't given here."]}, "run_times": {"this_calculation": ["The learned potential PET-MAD, relaxations and nudged elastic bands for an interstitial's hops (65 atoms, at least 2 paths, minima and saddles relaxed again with 257 atoms): 8.5 min on 16 vCPUs (Intel Xeon).", "The learned potential PET-OMat, relaxations and nudged elastic bands for an interstitial's hops (65 atoms, at least 1 path, minima and saddles relaxed again with 257 atoms): 3.7 min on 16 vCPUs (AMD EPYC).", "Together these used 3.3 vCPU-hours."]}}